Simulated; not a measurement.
{"formula": "HfO2", "space_group": "Pnma", "property": "point defect", "of": {"defect": "Sc on Hf's site"}, "method": {"name": "r²SCAN supercell at one k-point, searched from several starting structures in PBEsol, relaxed in VASP, given its energies by single points in our DFT code, corrected for its size, and set against HSE06's band edges", "program": "VASP 6.6.1 for the supercells' structures, with our DFT code for their energies, our DFT code for the band edges and the permittivity, and pydefect 0.10.1 for the correction", "known_error": "Twenty-four acceptors' levels were 0.26 eV from measured ones on average, and mostly too deep; formation energies were 0.5 eV off for Schottky and Frenkel pairs, nearly all in halides, and a like calculation of neutral oxygen vacancies was 0.8 eV off. All those tests but the oxygen vacancies' had VASP's energies for the supercells, and not our DFT code's. The cells weren't relaxed again in our DFT code, which would usually change the energies only slightly."}, "notes": ["Charges from +1 to −1 were calculated, in a supercell of 96 atoms whose images lie 10.8 Å apart. There, at one mean-value k-point, away from Γ, VASP relaxed ten defect structures with PBEsol, and then, with r²SCAN, the best at each charge that the defect held. A relaxation stops, often at its first step in the second functional, once it is predicted to gain under 4 meV more in the first or 8 meV in the second, and that gain is counted. One that runs out of steps may have up to 50 meV left. The size correction (after Kumagai and Oba) uses a static permittivity of 25 to 27 by axis.", "Where Sc has a partly filled d or f shell, its levels are less sure, since r²SCAN misplaces such a shell.", "This Sc has no valence electron left to give once the defect's charge is −1, so at +1 the further holes are on the host's atoms. Only the nearest neighbours are listed, so longer bonds may be left out. HSE06 often makes so wide a gap too narrow, by a few tenths of an eV or, in the widest, by over 2 eV, so levels may lie further from one edge or both than is given, and one just inside the true gap may be missed. The edges' error also passes into the formation energies of charged states, and of those with a shallow or localised carrier.", "The remaining notes are on the crystal's structure and ground state.", "The gap in r²SCAN is typically 20 to 30% too narrow, by our tests."], "caution": "Some of these results are doubtful; see the notes after them.", "structure": {"cell": {"a": 5.541, "b": 3.317, "c": 6.468}, "sites": [["Hf", "4c", 0.2479, 0.25, 0.109], ["O", "4c", 0.3602, 0.25, 0.4244], ["O", "4c", 0.4775, 0.25, 0.8404]], "relaxed_in": "r²SCAN", "starting_structure": "a calculated one from the Materials Project"}, "values": {"host_band_gap_eV": 4.98, "stable_charges": [1, -1], "transition_levels": [{"charges": "+1/-1", "above_valence_band_eV": null, "below_conduction_band_eV": null}], "formation_energy_with_fermi_level_at_valence_band_top_eV": {"+1": null, "-1": 2.73}, "formation_energy_with_fermi_level_in_mid_gap_eV": 0.24, "growth_for_these_energies": {"favours_the_defect": "most", "chemical_potentials_from_elements_at_0_K_eV": {"Sc": -8.18, "Hf": -8.86}, "in_equilibrium_with": ["O₂ gas at 1000 K and 1 bar", "solid Sc₄Hf₃O₁₂ from the Materials Project"]}}, "ground_state": {"method": "r²SCAN", "program": "our DFT code", "energy_above_hull_meV_per_atom": 116, "magnetic_order": "none"}, "notes_on_the_results": {"notes": ["Aligned by the mean electrostatic potential, HSE06's valence-band top lies 0.70 eV below r²SCAN's, and its conduction-band bottom 0.35 eV above r²SCAN's, whose gap is 3.93 eV with the supercell's settings. These values leave out spin–orbit coupling, which narrows the ground state's gap by 0.05 eV. Unless it is said below, a deep level stays put while those edges move, so its depth changes by that edge's shift.", "The formation energies and levels are from single points in our DFT code with r²SCAN, at the same k-point, on the structures that VASP relaxed: the perfect cell's and the defect's at charges of +1 and −1, and also as the trapped hole distorts it. The elements' energies are our DFT code's too, as the chemical potentials are. The structures, the spins, the orbitals that decide which states count and the relaxation that follows a capture are VASP's. So are r²SCAN's own gap and band edges above.", "At a charge of −1, it has 9 O at 2.12 to 2.68 Å, where Hf had 9 O at 2.13 to 2.56 Å. At a charge of +1, it has 7 O at 2.01 to 2.74 Å, where Hf had 9 O at 2.13 to 2.56 Å (of which 2 O are now 2.61 to 2.94 Å away), and lies 0.4 Å off the site, and one O atom has moved 1.1 Å off its site, and two O have formed a bond of 1.52 Å.", "The following capture's numbers are only for information, and aren't settled, since one of its two states is never stable. At a charge of 0 the defect can capture an electron from the conduction-band bottom, which frees 4.42 eV. The atoms then move, by 3.4 amu^½ Å in mass-weighted distance, and give 1.25 eV to phonons, so the emission peaks at 3.17 eV. Of that relaxation, 0.28 eV is the correction for the cell's size, mostly for the ions' polarisation beyond it. The motion and its forces are only those within the cell. By the forces that set off that motion, the phonons' mean energy is 55 meV, and so the Huang–Rhys factor is 23. That makes the band 0.62 eV wide at half its height in the cold, and 0.70 eV at 300 K. The two states' parabolas cross 2.0 eV up, which is the classical barrier to capture without light. Any error in HSE06's gap passes into these energies. This capture is at the level (0/−1), 0.56 eV above the valence-band top and 4.42 eV below the conduction-band bottom. That isn't among the levels above, since the state at a charge of 0 misses being stable by 0.10 eV where it comes nearest. In that state the hole traps itself. It is shared by two O, which close from 2.51 to 2.18 Å and hold 44% and 28% of its orbital.", "With the Fermi level at the valence-band top, the formation energy is 2.17 eV at a charge of 0. By these runs that charge is never stable.", "O₂ is taken as no richer than at 1000 K and 1 bar, and all else is at 0 K. With the Fermi level less than 2.25 eV below the conduction-band bottom its energy is below zero, so it would form until it had pushed the Fermi level back.", "With two or more holes, this defect may have a lower structure than the search found, since two O atoms can then bond, and not every pair was tried. So the values that this is likeliest to change aren't given, and the others are for the structures that were found.", "The remaining notes are on the crystal's structure and ground state.", "The crystal lies 116 meV per atom above another structure of this formula, a measured one (COD 1528988) in space group P2_1/c."]}, "run_times": {"this_property": ["Our DFT code, r²SCAN single point (12 atoms, 72 k-points): 4 s on 4 vCPUs (Intel Xeon 6975P-C).", "Our DFT code, HSE06 single point (12 atoms, 54 k-points): 21 s on 16 vCPUs (AMD EPYC).", "Our DFT code, r²SCAN single point with band energies (12 atoms, 250 k-points, bands at 4 k-points): 8 s on 4 vCPUs (AMD EPYC 9R45).", "Our DFT code, r²SCAN DFPT Γ-point phonons, permittivity and Born charges with their ground state (12 atoms, 72 k-points, further k-points of its own for the field's response): 21 s on 16 vCPUs (AMD EPYC).", "pydefect, finite-size charge corrections, 19 runs: 2 to 7 s each on 4 vCPUs, summing to 46 s.", "Our DFT code, r²SCAN single point, 4 runs (96 atoms, 1 k-point): from 31 s (charged cell) to 70 s on 4 vCPUs (Intel Xeon), summing to 2.9 min.", "Our DFT code, r²SCAN single point with band energies (12 atoms, 250 k-points, bands at 18 k-points): 10 s on 4 vCPUs (Intel Xeon).", "Its runs, timed or not, include those on the perfect crystal, and any on an element, but not those behind its hull of competing phases."]}}